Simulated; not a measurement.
{"step": "Mo((CH3)3CN)2(N(CH3)2)2* → Mo(CH3C(CH2)(CH3)N)((CH3)3CN)(N(CH3)2)2* + H*", "covered_by": "NH*, 8 in the cell, or 4.6 a nm²", "face": "Mo(110)", "about": "Part of a network of reactions for the thermal atomic layer deposition of Mo on itself. The slab was cut from the crystal at rev-vdW-DF2's lattice (a = 3.149 Å), and is 6.7 Å thick, with its lowest 50% of atoms held. In rev-vdW-DF2's tests of this slab with Cl, CO and an adatom, a finer k-mesh than the energies' moved an energy of adsorption by up to 0.03 eV (1.5%), a wider cell (where the site was the same) by 0.02 eV (0.8%), and more held layers by 0.02 eV (0.9%), where the percentages are of those energies' mean size. ", "method": "Plane-wave PAW DFT in our DFT code. rev-vdW-DF2 made the structures and vibrations, from starts that learned potentials proposed, and r²SCAN+rVV10, optB88-vdW and RPBE are single points on those structures. optB88-vdW is close kin to rev-vdW-DF2, so their agreement shows little. RPBE has no dispersion, so it binds large fragments too weakly, to the slab and to each other. A star marks what is adsorbed. Energies are electronic, with no zero-point energy unless they say so. PET-MAD ran with D3 dispersion. The slab is Mo100, with its lowest 50 atoms held, in a cell of 1.75 nm² by 25 Å, with a dipole correction. Its k-mesh is 2×2 shifted for structures and 3×3 for energies, which are extrapolated from a Gaussian smearing of 0.2 eV. Each energy had a search for lower electronic states. rev-vdW-DF2's also tested for a magnet, and the other methods have spin only where it found one. In a bond or a structure the slab's atoms are marked (s) and the layer's (l), and z is from the slab's highest atom under the layer alone. Atoms count as bonded within 1.22 times the sum of their covalent radii plus 0.1 Å, and hollows of different stacking aren't told apart. Wavenumbers are with the slab held still, so by the reduced mass the stretch of a bond to one of its atoms is too low, by up to about half where that atom is much the lighter. The layer is held still too, so the stretch of a heavy atom's bond to one of its light atoms can be several times too low. The layer's copies are spectators, and whatever the equation names is added to them. Every structure has that same count, which stay whole on the slab but are arranged anew, and its energy is taken against the layer alone, as its own search arranged it, which needn't be the lowest way. What is added can squeeze the spectators into the rest of a small cell, which can cost more than on a wide face at this coverage. Only a metal atom that is added, bare or in a complex, may bond to spectators, and not if one of its ligands is their like. Any other bond to one counts as another species, and so as another step. Whether such a layer would form, or last at a process's temperature, isn't tested here. Each reactant and product is at its lowest found, in a cell of its own with the whole layer. But Mo((CH3)3CN)2(N(CH3)2)2* was sought by landing the free molecule, so a lower form may lie behind a barrier. A path may pass through such a form, and the values still count from the given one.", "the_layer_alone_in_rev-vdW-DF2": {"copies_by_their_bonds": {"N to 3 Mo": 6, "N to 4 Mo": 2}}, "search": "The learned potential PET-MAD began 18 scans and 40 guesses with the bonds half made, tried tops in 64 further arrangements of the spectators, and refined the lowest. DFT tried 3 of its lowest paths, and a lower one may exist. Moves between sites, of the spectators too, are taken to be faster than the step.", "known_errors": ["Against 15 barriers of small molecules on Ru, Rh, Ir and NiAl, derived from measurements (three are those of functionals that match molecular beams, one of them RPBE), the mean absolute error was 0.41 eV (46% of the mean size) in rev-vdW-DF2, 0.50 (55%) in r²SCAN+rVV10, 0.35 (39%) in optB88-vdW and 0.16 (18%) in RPBE. On average rev-vdW-DF2 put the 7 from the gas 0.56 eV (77%) too low, the 5 splittings on the surface 0.29 eV (31%) too low and the 3 recombinations 0.28 eV (22%) too high. In rev-vdW-DF2, 29 differences between them of over 0.2 eV (0.87 on average) were 58% off, and 86% had the right sign. So rev-vdW-DF2 missed our pass mark (0.2 eV and 25%, with differences under 50% off and 85% right in sign). RPBE met it. Trends between faces are barely tested. No measured case had a halogen, a precursor or a large ligand, or was on Mo or a silicide.", "In all 26 whole reactions that were checked against tabulated enthalpies (of metal halides, carbonyls and RuO₄), all four methods put the way from the gaseous precursor to the film too far uphill, by a mean 1.6 to 1.9 eV a molecule (47% to 57% of the mean size). Their spread doesn't show this error, and how it's shared among the steps is unknown.", "That check is of clean faces. Among spectators only two values were checked, water's binding among O on Ru and CO's barrier to burning among O on Rh (with 0.44 of a layer, against the measured 0.5), and the mean absolute error was 0.18 eV (20% of the mean size) in rev-vdW-DF2, 0.33 (37%) in r²SCAN+rVV10, 0.18 (21%) in optB88-vdW and 0.27 (30%) in RPBE. These are too few for a pass.", "A lower arrangement may exist. A fragment that is no step's reactant has seldom had such a start.", "Of 161 random states and tops on covered faces, a search twice as long from another seed found one lower by over 0.1 eV for 29 (18%), by 1.12 eV at most, and only a higher one for 25. It found one for 1 of the 2 that had none.", "In 14 random cases with no spin in the narrower cells, VASP's r²SCAN+rVV10 gave the saddles' heights over their two ends within 0.008 eV of this program's on average (1.0% of their mean size), and 0.04 eV at worst."], "outcome": "The top is a saddle that was converged on DFT's forces, with a negative curvature along its mode. DFT relaxations from its two sides gave the structures before and after it. Those could stop at 0.05 eV/Å, so either may be a shelf and no true minimum.", "top_above_the_reactants_eV": {"covered": {"rev-vdW-DF2": 0.76, "r²SCAN+rVV10": 0.83, "optB88-vdW": 0.83, "RPBE": 0.9, "range": "0.14 eV, 17% of their mean size (0.07 eV without RPBE)"}, "clean": {"rev-vdW-DF2": 0.76, "r²SCAN+rVV10": 0.8, "optB88-vdW": 0.86, "RPBE": 0.95}}, "top_above_the_free_molecule_eV": {"covered": {"rev-vdW-DF2": -2.74, "r²SCAN+rVV10": -3.14, "optB88-vdW": -2.74, "RPBE": 1.9, "range": "5.04 eV, 192% of their mean size (0.40 eV without RPBE)", "signs": "differ, but only by RPBE's"}, "clean": {"rev-vdW-DF2": -3.92, "r²SCAN+rVV10": -4.48, "optB88-vdW": -3.82, "RPBE": 0.51}}, "rise_of_the_top_from_the_clean_face_eV": {"rev-vdW-DF2": 1.18, "r²SCAN+rVV10": 1.34, "optB88-vdW": 1.08, "RPBE": 1.39, "range": "0.31 eV, 25% of their mean size (0.26 eV without RPBE)", "signs": "agree"}, "entrance": "PET-MAD pressed the molecule through the layer onto the slab and lifted it off in several ways, and DFT relaxed only the highest point of the lowest one or two, with the height of its centre held and springs that keep its bonds from stretching far, which can raise it. A point whose layer then moved by over 0.8 Å is passed over, so the easiest way in may be lower. It lay 3.7 Å from the slab, and at -0.34 eV against the free molecule in rev-vdW-DF2. So no clear barrier over the gas was seen, but the potential may hide one further in. The layer moved by up to 0.3 Å in that relaxation, so a point further in may lie higher.", "rates": {"about": "By transition-state theory, at kT/h over the highest in free energy of the top and the two sides, with no tunnelling, diffusion or count of equivalent paths. Where two fragments meet, a constant is per site, and is to be multiplied by both coverages. The adsorbate's atoms vibrate harmonically on a rigid slab, with imaginary modes and those under 50 cm⁻¹ raised to that, which understates the entropy of what is loosely bound. They leave out the layer's own vibrations and the entropy of its arrangements. The products apart have no energy here, so no rise to them is counted.", "°C": [200, 300, 400], "forward": {"rev-vdW-DF2_zero_point_change_to_the_top_eV": -0.18, "rev-vdW-DF2_prefactor_over_the_top_at_300_°C_per_s": "3.6e+12", "log10_rate_constant_per_s": {"rev-vdW-DF2": [6.3, 7.4, 8.2], "r²SCAN+rVV10": [5.5, 6.8, 7.7], "optB88-vdW": [5.5, 6.8, 7.7], "RPBE": [4.9, 6.3, 7.3], "range": [1.4, 1.1, 0.9], "range_without_RPBE": [0.8, 0.6, 0.5]}}, "from_the_gas": {"about": "Of an ideal gas that is trapped at every collision, and then either leaves or takes this step, on 15 sites a nm². It assumes a free way to where the path begins, which may be a ready hole in the layer, so the real chance may be orders of magnitude lower.", "collisions_per_site_and_s_at_10_Pa": [4500.0, 4100.0, 3700.0], "log10_chance_per_collision_if_the_way_in_is_free": {"rev-vdW-DF2": [0.0, 0.0, 0.0], "r²SCAN+rVV10": [0.0, 0.0, 0.0], "optB88-vdW": [0.0, 0.0, 0.0], "RPBE": [-30.5, -27.3, -24.9], "range": [30.5, 27.3, 24.9], "range_without_RPBE": [0.0, 0.0, 0.0]}}}, "in_rev-vdW-DF2": {"apart": {"Mo((CH3)3CN)2(N(CH3)2)2*": "Mo to 4 Mo; N to 1 Mo (×4)"}, "along_the_path": {"before": {"eV_against_the_top_on_the_structures_mesh": -0.81, "parting_C2–H4_Å": 1.11, "bonded": "Mo to 4 Mo; N to 1 Mo (×4)"}, "top": {"eV_against_the_top_on_the_structures_mesh": 0.0, "parting_C2–H4_Å": 1.56, "bonded": "Mo to 4 Mo; C to 1 Mo; H to 2 Mo; N to 1 Mo (×4)"}, "after": {"eV_against_the_top_on_the_structures_mesh": -0.54, "parting_C2–H4_Å": 2.35, "bonded": "Mo to 4 Mo; C to 1 Mo; H to 3 Mo; N to 1 Mo (×4)"}}, "at_the_top": {"bonds_to_the_slab_Å": {"Mo1–Mo(s)": [2.68, 2.68, 2.77, 2.87], "C2–Mo(s)": [2.45], "H4–Mo(s)": [1.83, 2.17], "N15–Mo(s)": [1.98], "N29–Mo(s)": [2.0], "N34–Mo(s)": [2.23], "N43–Mo(s)": [2.22]}, "own_bonds_Å": {"C2–C6": 1.55, "C6–C7": 1.54, "C6–C11": 1.54, "Mo1–N15": 2.05, "C6–N15": 1.48, "C16–C20": 1.55, "C20–C21": 1.54, "C20–C25": 1.54, "Mo1–N29": 2.07, "C20–N29": 1.49, "Mo1–N34": 2.19, "C30–N34": 1.46, "N34–C35": 1.46, "Mo1–N43": 2.19, "C39–N43": 1.46, "N43–C44": 1.46}, "bader_charge_e": -1.99, "bader_charges_e": {"Mo1": 1.19, "C2": -0.21, "C6": 0.36, "C7": 0.02, "C11": 0.02, "N15": -1.12, "C16": 0.01, "C20": 0.36, "C21": 0.01, "C25": 0.01, "N29": -1.13, "C30": 0.27, "N34": -1.1, "C35": 0.29, "C39": 0.3, "N43": -1.09, "C44": 0.28}, "work_function_eV": {"the_layer_alone": 3.69, "with_it": 3.05}, "wavenumbers_cm-1": "1072i 76 79 86 94 102 115 135 139 150 158 177 184 187 194 198 201 208 228 234 245 252 253 256 267 278 286 287 294 301 311 319 327 340 357 366 405 412 414 421 428 486 498 509 514 518 528 539 560 621 709 766 785 877 877 881 891 909 927 930 933 940 951 994 1001 1005 1006 1007 1041 1050 1059 1101 1109 1112 1117 1124 1144 1148 1166 1167 1174 1176 1198 1322 1323 1329 1343 1344 1354 1357 1372 1378 1384 1396 1398 1400 1410 1413 1413 1415 1424 1425 1428 1430 1435 1438 1447 1452 1456 1462 1476 1610 2802 2820 2824 2827 2836 2857 2864 2867 2880 2917 2918 2922 2930 2932 2936 2938 2949 2955 2966 2979 2979 2987 2988 2988 2994 3025 3050 3059 3068", "to_the_nearest_spectators_Å": ["H24–H(l) 2.07", "H18–H(l) 2.16", "H3–H(l) 2.33"], "structure_Å": "Mo1 0.00 0.00 2.07; C2 -2.70 3.43 2.42; H3 -3.48 3.98 2.98; H4 -3.73 3.11 1.30; H5 -1.79 4.04 2.50; C6 -2.51 2.02 3.03; C7 -1.89 2.09 4.44; H8 -1.73 1.07 4.83; H9 -2.56 2.62 5.13; H10 -0.93 2.61 4.44; C11 -3.91 1.39 3.21; H12 -3.88 0.49 3.83; H13 -4.38 1.12 2.25; H14 -4.57 2.12 3.70; N15 -1.66 1.21 2.12; C16 3.77 -1.28 3.67; H17 3.93 -0.20 3.73; H18 4.30 -1.69 2.80; H19 4.21 -1.73 4.58; C20 2.28 -1.68 3.57; C21 2.31 -3.21 3.71; H22 1.32 -3.67 3.77; H23 2.86 -3.49 4.62; H24 2.86 -3.63 2.84; C25 1.50 -1.07 4.75; H26 1.93 -1.36 5.72; H27 0.45 -1.40 4.74; H28 1.51 0.04 4.70; N29 1.65 -1.23 2.31; C30 0.80 3.06 2.52; H31 0.78 3.18 3.63; H32 -0.23 3.20 2.16; H33 1.45 3.88 2.14; N34 1.31 1.76 2.12; C35 2.67 1.67 2.63; H36 2.69 1.64 3.74; H37 3.27 2.56 2.32; H38 3.15 0.75 2.25; C39 -0.84 -3.02 2.68; H40 0.16 -3.26 2.28; H41 -1.53 -3.85 2.42; H42 -0.76 -2.99 3.79; N43 -1.31 -1.75 2.14; C44 -2.69 -1.60 2.61; H45 -2.74 -1.44 3.71; H46 -3.17 -0.73 2.13; H47 -3.28 -2.52 2.39; Mo(s) -1.64 1.15 0.14; Mo(s) -0.88 -1.44 -0.01; Mo(s) 1.09 1.24 -0.04; Mo(s) 1.81 -1.39 0.32; Mo(s) -2.58 3.68 -0.01; Mo(s) -5.34 3.81 0.03; H(l) 2.28 -5.52 2.22; H(l) 5.53 -0.09 2.04; H(l) -5.10 5.51 2.31"}}, "notes": ["In RPBE the reactant lies above the free molecule at this structure, so barriers and rates from that state mean little there."], "run_times": ["a search for a fragment's layers with the learned potential PET-MAD (158 atoms): 1,638 s on 16 vCPUs (AMD EPYC).", "anneals by molecular dynamics, and relaxations with a learned potential, and not DFT (116 atoms): 90 s on one shared H100.", "relaxations with a learned potential, and not DFT (116 atoms): 1 s on one shared H100.", "rev-vdW-DF2 relaxation of a slab in our DFT code, 4 runs (116 atoms): 128 to 155 s each on 16 vCPUs (AMD EPYC).", "rev-vdW-DF2 single point on a slab in our DFT code, with a search for lower electronic states, 3 runs (116 atoms): 83 to 622 s each on 16 vCPUs (AMD EPYC).", "a search for a fragment's poses with the learned potential PET-MAD (147 atoms): 1,526 s on 16 vCPUs (AMD EPYC).", "a search for a step's saddles with the learned potential PET-MAD, 2 runs (147 to 163 atoms): 1,020 to 1,350 s each on 16 vCPUs (AMD EPYC, Intel Xeon).", "a search for a fragment's poses among spectators with the learned potential PET-MAD (163 atoms): 1,657 s on 16 vCPUs (AMD EPYC).", "rev-vdW-DF2 search for a saddle and its ends in our DFT code, with the learned potential PET-MAD choosing the steps (163 atoms): 4,557 s on 16 vCPUs (Intel Xeon).", "r²SCAN+rVV10 single point on a slab in our DFT code, with a search for lower electronic states, 2 runs (116 to 163 atoms): 386 to 537 s each on 16 vCPUs (AMD EPYC).", "optB88-vdW single point on a slab in our DFT code, with a search for lower electronic states, 2 runs (116 to 163 atoms): 137 to 284 s each on 16 vCPUs (AMD EPYC, Intel Xeon).", "RPBE single point on a slab in our DFT code, with a search for lower electronic states, 2 runs (116 to 163 atoms): 105 to 188 s each on 16 vCPUs (AMD EPYC, Intel Xeon).", "a run of our DFT code that needed more memory (163 atoms): 657 s on 16 vCPUs (Intel Xeon).", "rev-vdW-DF2 single point on a slab in our DFT code, with a search for lower electronic states (163 atoms): 618 s on 32 vCPUs (AMD EPYC).", "rev-vdW-DF2 force constants of an adsorbate by finite differences in our DFT code, 8 runs (163 atoms): 1,328 to 9,337 s each on 16 vCPUs (AMD EPYC, Intel Xeon)."]}